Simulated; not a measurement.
{"formula": "Sn6TeSe2S3", "space_group": "C2/m", "property": "Mössbauer parameters", "of": {"nucleus": "119Sn"}, "method": {"name": "r²SCAN+rVV10", "program": "dft", "known_error": "In our tests its isomer shifts missed 27 measured ones by 0.12 mm/s on average, and its splittings were typically a quarter off, and too large for tin(II)."}, "notes": ["The parameters are for atoms at rest. Velocities are for the γ ray of 23.87 keV. The splitting has the sign of eQVzz, for the excited level's tabulated quadrupole moment Q of −132 mb (Stone, IAEA, INDC(NDS)-0833, 2021). A site's number counts its element's sites in the structure's order.", "The isomer shift is against CaSnO₃ or SnO₂, from the density at the nucleus by a straight line that is fitted to the measured shifts of 27 sites. How well it ranks similar crystals hasn't been tested.", "Spin–orbit coupling is left out, which can move the gradients at and beside Sn and Te. In our tests it moved some heavy elements' by next to nothing, and Bi's in Bi₂Se₃ by over half."], "caution": "The crystal's structure or ground state is in some doubt; see the notes after the results.", "values": {"sites": {"Sn1": {"isomer_shift_mm_per_s": 3.58, "quadrupole_splitting_mm_per_s": 0.39, "Vzz_1e21_V_per_m2": -4.46, "asymmetry": 0.58, "Vzz_axis": "at 50° to its shortest bond (to S)"}, "Sn2": {"isomer_shift_mm_per_s": 3.43, "quadrupole_splitting_mm_per_s": -0.81, "Vzz_1e21_V_per_m2": 9.03, "asymmetry": 0.73, "Vzz_axis": "at 80° to its shortest bond (to Se)"}, "Sn3": {"isomer_shift_mm_per_s": 3.59, "quadrupole_splitting_mm_per_s": 0.16, "Vzz_1e21_V_per_m2": -1.91, "asymmetry": 0.08, "Vzz_axis": "at 18° to its shortest bond (to S)"}}, "mean_isomer_shift_mm_per_s": 3.53}, "structure": {"cell": {"a": 18.108, "b": 4.148, "c": 8.672, "beta": 99.57}, "sites": [["Sn", "4i", 0.1618, 0, 0.5805], ["Sn", "4i", 0.1778, 0, 0.0723], ["Sn", "4i", 0.5019, 0, 0.2712], ["Te", "2a", 0, 0, 0], ["Se", "4i", 0.3236, 0, 0.7163], ["S", "2c", 0, 0, 0.5], ["S", "4i", 0.3522, 0, 0.228]], "relaxed_in": "r²SCAN+rVV10", "starting_structure": "a calculated one from the Alexandria database"}, "ground_state": {"method": "r²SCAN+rVV10", "program": "dft", "energy_above_hull_meV_per_atom": 65, "magnetic_order": "none"}, "notes_on_the_results": {"notes": ["By Löwdin's projections, Sn1's valence shell holds 1.86 s and 1.72 p electrons, of which the p orbital along the axis of Vzz holds 0.62 electrons, and the two across it 0.55 each on average; Sn2's valence shell holds 1.84 s and 1.82 p electrons, of which the p orbital along the axis of Vzz holds 0.57 electrons, and the two across it 0.62 each on average; Sn3's valence shell holds 1.85 s and 1.80 p electrons, of which the p orbital along the axis of Vzz holds 0.59 electrons, and the two across it 0.60 each on average. These counts move charge from anions to cations, so they compare only between sites with like neighbours, and to about 0.03 electron. In our tests an imbalance of under 0.2 electron followed the gradient poorly. In a few test crystals an s electron was worth about +3.6 mm/s of shift, and a p electron −0.4.", "The remaining notes are on the crystal's structure and ground state.", "The ground state's bands, in r²SCAN+rVV10, touch or overlap only slightly, and that functional can close a real gap."]}, "run_times": {"this_property": ["r²SCAN+rVV10 single point with electric field gradients, 2 runs (12 atoms): 18 s (288 k-points) and 32 s (648 k-points) on 16 vCPUs (AMD EPYC).", "r²SCAN+rVV10 single point (12 atoms, 288 k-points): 27 s on 16 vCPUs (AMD EPYC).", "Together these used 21 vCPU-minutes."]}}